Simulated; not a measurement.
{"material": "amorphous Ge₈₄Pb₁₆ oxide", "nominal_atomic_percent": {"Ge": 29.58, "O": 64.79, "Pb": 5.63}, "how_its_cells_were_made": "The learned potential PET-MAD-S 1.6 cooled 6 melts of about 100 atoms (starting temperature 3100 to 3700 K) at 69 to 80 K/ps, with its pressure corrected to DFT's, to 45% of their starting temperature, and then to 300 K in a few ps. VASP, in r²SCAN+rVV10 without spin, then relaxed each glass's atoms and volume at 0 K. Springs kept the hot anions from pairing. So fast a quench leaves more disorder than a real glass has, and the composition may really crystallise or unmix.", "cell": "Number 1 of 6. One cell's values scatter about the glass's.", "atoms_in_the_cell": {"Ge": 30, "O": 66, "Pb": 6}, "structure": {"method": "A learned potential's quench, last relaxed in r²SCAN+rVV10 by our DFT code.", "cubic_cell_side_angstrom": 11.553, "positions_angstrom": {"Ge": [[5.38, 4.98, 8.38], [11.24, 8.43, 7.74], [3.16, 6.81, 10.72], [9.59, 7.62, 2.48], [7.1, 9.95, 9.96], [3.31, 7.07, 7.55], [2.81, 11.48, 1.88], [8.09, 1.06, 8.44], [10.75, 0.94, 6.48], [8.0, 8.83, 7.21], [6.34, 11.17, 6.13], [0.08, 1.5, 1.35], [7.31, 7.17, 4.78], [1.2, 2.49, 9.95], [1.59, 4.86, 5.81], [4.11, 2.85, 9.3], [11.4, 5.44, 3.27], [8.53, 4.26, 4.74], [0.44, 9.79, 5.2], [1.6, 11.04, 9.13], [11.34, 5.14, 8.31], [4.52, 1.22, 4.24], [8.28, 4.13, 8.1], [9.33, 1.71, 3.58], [4.45, 0.07, 10.55], [4.89, 6.91, 1.59], [3.15, 10.23, 6.5], [2.35, 1.88, 6.65], [1.58, 9.27, 0.23], [10.11, 10.62, 2.54]], "O": [[4.6, 4.5, 9.9], [4.13, 8.37, 2.11], [2.66, 2.32, 8.32], [5.78, 7.83, 4.46], [7.23, 5.41, 4.47], [8.06, 8.87, 10.89], [2.17, 9.96, 5.04], [9.75, 1.01, 7.9], [4.95, 6.45, 7.49], [9.55, 8.87, 8.06], [0.07, 8.27, 6.04], [0.63, 1.91, 6.32], [6.76, 9.19, 8.4], [8.81, 0.1, 3.11], [8.11, 2.96, 3.64], [6.72, 0.73, 7.41], [2.47, 6.3, 6.23], [6.62, 7.27, 1.7], [2.67, 3.5, 5.89], [3.86, 0.41, 0.6], [1.98, 9.96, 1.79], [3.91, 11.45, 3.24], [4.8, 6.72, 11.34], [11.36, 10.14, 3.62], [8.61, 7.92, 3.9], [7.89, 7.27, 6.46], [1.21, 10.78, 10.91], [7.71, 10.07, 5.97], [0.62, 1.0, 9.19], [0.11, 8.35, 0.22], [9.31, 6.48, 1.24], [5.67, 10.39, 10.83], [10.06, 4.93, 4.3], [5.14, 1.52, 9.87], [0.01, 6.88, 8.53], [2.12, 5.89, 0.2], [8.43, 3.76, 6.41], [0.18, 2.46, 11.47], [5.02, 3.4, 7.71], [2.79, 2.73, 10.68], [0.06, 4.74, 6.65], [10.65, 2.27, 2.59], [1.34, 5.07, 4.11], [4.38, 5.4, 2.3], [6.12, 0.58, 4.68], [2.85, 8.54, 10.86], [0.21, 4.74, 1.74], [4.54, 2.76, 3.53], [10.81, 11.48, 1.17], [9.74, 1.63, 5.25], [7.09, 5.31, 8.54], [2.74, 6.42, 9.07], [0.7, 4.1, 9.37], [2.07, 11.37, 7.34], [3.36, 10.97, 9.39], [11.18, 7.19, 3.13], [3.54, 0.97, 5.72], [9.69, 4.9, 8.77], [11.04, 10.8, 6.27], [9.45, 9.24, 1.75], [2.96, 8.75, 7.47], [0.49, 9.61, 8.77], [7.92, 2.7, 9.03], [4.88, 10.22, 6.34], [8.07, 11.43, 9.74], [1.65, 1.25, 2.12]], "Pb": [[4.72, 4.8, 4.45], [5.93, 9.41, 2.8], [2.65, 4.01, 1.41], [7.55, 6.67, 11.32], [10.28, 9.99, 10.71], [11.33, 5.98, 11.47]]}}, "density": {"method": "The volume that VASP's r²SCAN+rVV10 gave after the learned potential's quench.", "known_error": "It was 4% from the measured density (root mean square) in 45 oxide glasses and dense films.", "g_per_cm3": 4.82}, "thermal_conductivity": {"method": "Calculated by the harmonic theory of Allen and Feldman, in r²SCAN+rVV10 without spin, by our plane-wave PAW DFT code. That relaxed the cell's atoms again at its volume, to 0.003 eV/Å, and found its force constants by perturbation theory, at 500 eV and Γ. They were interpolated to 4×4×4 wavevectors, with the long-ranged forces of the Born charges. A mode's diffusivity sums its couplings to the others by the heat flux, and we gave that sum's delta function a Gaussian's standard deviation of 0.99 meV, which is four spacings of the lower half of the modes. The modes have Bose–Einstein statistics, and the structure is frozen at every temperature. Anharmonicity, the long free paths of sound waves, any electrons' heat and a film's interfaces are left out.", "known_error": "It usually reads low, and it failed its check on films. For about 55 bulk oxide glasses at room temperature, it gave a median 0.8 of the measured value, and 0.65 to 1.1 for eight in ten. About a quarter of those were measured as diffusivities, which we multiplied by our own heat capacities. For 19 oxide and nitride films the median was 0.8 too, but that range was 0.5 to 1.6, and it predicted the changes between one laboratory's films no better than assuming none. In–Zn and In–Ga–Zn oxides read 0.45 to 0.75, and no oxide of Hf or Zr could be checked. Other temperatures are nearly unchecked, and the cold values can be much lower still, as Si₃N₄'s was at 100 K.", "cautions": ["Some of these results are doubtful; see the notes after them."], "at_300_k_w_per_m_k": 0.534, "along_x_y_and_z_at_300_k_w_per_m_k": [0.567, 0.546, 0.488], "by_temperature_w_per_m_k": {"100 K": 0.335, "150 K": 0.421, "200 K": 0.473, "250 K": 0.508, "300 K": 0.534, "400 K": 0.568, "500 K": 0.588, "600 K": 0.601}, "notes_on_the_results": {"cautions": ["In this cell, some interpolated modes away from Γ are imaginary, and are left out."]}}, "dielectric_response": {"method": "Perturbation theory in r²SCAN+rVV10 by our DFT code, on a shifted 2×2×2 mesh, with the ions' part from the harmonic modes at Γ. One soft mode can dominate that part in a cell.", "known_error": "These weren't themselves checked against measurements. In 356 oxide cells both constants were a median 2% above those of a method in VASP, whose static constant erred by about 25% against measured oxides. That one was 1.6 to 1.8 times too high for five of nine films with much La or Zr, and only 0.4 to 0.6 of the four highest measured constants, those of Nb₂O₅, SrTa₂O₆, LaLuO₃ and a bismuth borate.", "electronic_dielectric_constant": 3.15, "static_dielectric_constant": 8.5, "mean_born_charges_e": {"Ge": 3.43, "O": -1.81, "Pb": 2.83}}, "run_times": ["r²SCAN+rVV10 relaxation, perturbation theory with a field and Allen–Feldman sums in our DFT code (102 atoms): 676 s on 16 vCPUs (AMD EPYC)."]}